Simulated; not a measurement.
{"formula": "Sr3As4", "space_group": "Fdd2", "property": "point defect", "of": {"defect": "P on As's site", "site": ["As", "16b", 0.0859, 0.4978, 0.001]}, "method": {"name": "HSE06 supercell at one k-point, with the atoms held where r²SCAN+rVV10 left them after a search in PBEsol, and corrected for its size", "program": "VASP 6.6.1, with our DFT code for the band gap and the permittivities, and pydefect 0.10.1 for the correction", "known_error": "This sort of defect wasn't checked systematically, but donors' levels deeper than 0.1 eV were 0.3 eV from measured ones on average, and anion vacancies' 0.5 eV."}, "notes": ["Charges from +2 to −2 were calculated, in a supercell of 56 atoms whose images lie 12.0 Å apart. There, at one mean-value k-point, away from Γ, VASP relaxed 18 defect structures with PBEsol, and then, with r²SCAN+rVV10, the best at each charge that the defect held. A relaxation stops, often at its first step in the second functional, once it is predicted to gain under 4 meV more in the first or 8 meV in the second, and that gain is counted. One that runs out of steps may have up to 50 meV left. The size correction (after Kumagai and Oba) uses a static permittivity of 13.5 to 18.7 by axis. Of two sites it is on the one that is lowest at a charge of 0, by 0.05 eV in PBEsol. Its other charges were started only there, and on another site its levels may differ.", "An electron that might trap itself beside it wasn't sought. Only the nearest neighbours are listed, so longer bonds may be left out."], "caution": "The crystal's structure or ground state is in some doubt; see the notes after the results.", "structure": {"cell": {"a": 14.845, "b": 17.854, "c": 5.975}, "sites": [["Sr", "8a", 0, 0, 0], ["Sr", "16b", 0.002, 0.1672, 0.4745], ["As", "16b", 0.0859, 0.3299, 0.4811], ["As", "16b", 0.0859, 0.4978, 0.001]], "relaxed_in": "r²SCAN+rVV10", "starting_structure": "a measured one from the Crystallography Open Database"}, "values": {"host_band_gap_eV": 1.14, "stable_charges": [0], "transition_levels": []}, "ground_state": {"method": "r²SCAN+rVV10", "program": "our DFT code", "energy_above_hull_meV_per_atom": 0, "magnetic_order": "none"}, "notes_on_the_results": {"notes": ["VASP then ran HSE06 on two of the defect's structures and on the perfect cell, with the atoms held. Those are the states that were stable in r²SCAN or might become so, and the hybrid hasn't tested any other charge. The valence-band top is the perfect cell's highest level, moved by r²SCAN's step from its k-point to the true top, and the gap of 1.1 eV is HSE06's by our DFT code.", "The defect is neutral at every Fermi level, with no level found in the gap. No positive state was found to be stable in the gap (though the crossing (+2/0) lies only 0.12 eV inside the valence band). No negative state was found to be stable in the gap.", "Counting from the valence-band top, the study from r²SCAN+rVV10's energies, in the same gap, has no level in the gap.", "At a charge of 0, it has 2 As at 2.37 to 2.45 Å, where As had 2 As at 2.47 to 2.55 Å.", "The remaining notes are on the crystal's structure and ground state.", "At its size, the gap in r²SCAN+rVV10 is typically 20 to 40% too narrow, by our tests, and can be under half the real one."]}, "run_times": {"this_property": ["Our DFT code, r²SCAN single point, 2 runs (14 atoms): 14 s (24 k-points) and 41 s (160 k-points) on 4 vCPUs (AMD EPYC).", "Our DFT code, r²SCAN single point with band energies (14 atoms, 81 k-points, bands at 89 k-points): 86 s on 16 vCPUs (Intel Xeon).", "Our DFT code, r²SCAN single point with band energies, 2 runs (14 atoms): 36 s (75 k-points, bands at 4 k-points) and 38 s (81 k-points, bands at 18 k-points) on 4 vCPUs (AMD EPYC).", "Our DFT code, HSE06 single point with band energies (14 atoms, 45 k-points, bands at 3 k-points): 6.7 min on 16 vCPUs (Intel Xeon).", "Our DFT code, r²SCAN DFPT Γ-point phonons, permittivity and Born charges with their ground state (14 atoms, 81 k-points, further k-points of its own for the field's response): 3.0 min on 16 vCPUs (AMD EPYC).", "pydefect, finite-size charge corrections, 15 runs: 2 to 3 s each on 4 vCPUs, summing to 31 s.", "Its runs, timed or not, include those on the perfect crystal, and the semilocal search for the defect's structures."]}}